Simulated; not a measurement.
{"formula": "CeMoO4Cl", "space_group": "Pc", "property": "each d shell's own U and V, and the gap and moments with them", "method": {"name": "linear response for U and V, starting from the crystal as relaxed in r²SCAN+U (U = 1 eV on Ce and 2.7 eV on Mo)", "program": "dft", "settings": {"element": "Mo"}, "run_in": "PBEsol+U+V", "in_general": "U, the repulsion within a d shell, and V, that with the ligands' p shells, come from their occupations' response to shifted levels, self-consistently in PBEsol, on the ground state's structure and magnetic order. A U belongs to its functional and orbitals, here the 2+ ions'. Gaps missed measured ones by 0.7 eV on average. A 3d oxide's valence top can be falsely O p, as in LiCoO₂. The DFT code calculates the states, their responses and each U and V. Our own scripts take means, gaps and orbitals' shares from its outputs, and the middle of any V that it gives only as a range."}, "caution": "Some of these results are doubtful; see the notes after them.", "values": {"mean_U_by_linear_response_in_eV": null, "mean_V_to_the_ligands_by_linear_response_in_eV": null, "band_gap_by_PBEsol+U+V_in_eV": null, "largest_moment_of_an_atom_by_PBEsol+U+V_in_μB": null, "d_share_of_the_valence-band_top_by_PBEsol+U+V_in_%": null}, "structure": {"cell": {"a": 9.585, "b": 5.846, "c": 7.906, "beta": 90.02}, "sites": [["Ce", "2a", 0, 0.053, 0], ["Ce", "2a", 0.419, 0.4463, 0.2489], ["Mo", "2a", 0.5666, 0.0019, 0.0325], ["Mo", "2a", 0.8526, 0.494, 0.7816], ["O", "2a", 0.4745, 0.2686, 0.5256], ["O", "2a", 0.4811, 0.2619, 0.9672], ["O", "2a", 0.5534, 0.0662, 0.2518], ["O", "2a", 0.6733, 0.5079, 0.2438], ["O", "2a", 0.7459, 0.016, 0.4973], ["O", "2a", 0.8649, 0.4318, 0.0013], ["O", "2a", 0.9391, 0.2311, 0.2757], ["O", "2a", 0.9441, 0.2388, 0.7177], ["Cl", "2a", 0.1876, 0.4852, 0.9961], ["Cl", "2a", 0.2316, 0.0113, 0.2487]], "relaxed_in": "r²SCAN+U (U = 1 eV on Ce and 2.7 eV on Mo)", "starting_structure": "a measured one from the Crystallography Open Database"}, "notes_on_the_results": {"notes": ["Linear response in the DFT code, in PBEsol, gives this crystal no U. With a first guess of U, 4.1 eV on Mo, the lowest state that was found in this cell has moments, and a gap of under 0.3 eV or none. The f electrons of Ce have no U, which may be why. In our tests the response of a magnetic metal seldom gave a sound U."], "on_the_method": {"caveats": ["The f electrons of Ce have no U, which may be why. In our tests the response of a magnetic metal seldom gave a sound U."]}}, "run_times": {"this_calculation": ["PBEsol+U+V ground-state search (28 atoms, 4 k-points, spin-polarised): 2.6 min on 32 vCPUs (Intel Xeon)."]}}